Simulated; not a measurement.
{"formula": "Ag4Al3", "space_group": "Cm", "property": "Bader charges", "method": {"name": "r²SCAN, with Bader's analysis of the density", "program": "our DFT code", "known_error": "In our tests on over 100 crystals, our DFT code's and VASP's mean charges of an element differed by 0.01 e in the median, and by about 0.3 e at most, in perchlorates, where our DFT code's match a calculation with all the electrons."}, "notes": ["Sites are numbered by element in the order of the structure's list, and are given only where an element's atoms differ by 0.05 e or more.", "A Bader charge is not an oxidation state: in a salt it's usually smaller, and in an alloy it also counts how the atoms share the space.", "Our own script averages the atoms' charges, and gives any maximum of the density on a bond between two like atoms of a non-metal or metalloid to those atoms.", "Electrons between the atoms, as in an electride, count as an atom's unless the density has a maximum there."], "structure": {"cell": {"a": 12.12, "b": 2.96, "c": 6.906, "beta": 111.66}, "sites": [["Ag", "2a", 0, 0, 0], ["Ag", "2a", 0.1346, 0, 0.4365], ["Ag", "2a", 0.2803, 0, 0.8565], ["Ag", "2a", 0.7228, 0, 0.16], ["Al", "2a", 0.4267, 0, 0.2894], ["Al", "2a", 0.5686, 0, 0.7231], ["Al", "2a", 0.8534, 0, 0.5785]], "relaxed_in": "r²SCAN", "starting_structure": "a calculated one from the Alexandria database"}, "values": {"mean_charges_e": {"Ag": -0.54, "Al": 0.72}, "charges_of_unlike_sites_e": {"Ag1": -0.51, "Ag2": -0.61, "Ag3": -0.5, "Ag4": -0.53, "Al1": 0.81, "Al2": 0.71, "Al3": 0.64}, "mean_basin_volumes_Å3": {"Ag": 19.1, "Al": 13.0}}, "ground_state": {"method": "r²SCAN", "program": "our DFT code", "energy_above_hull_meV_per_atom": 29, "magnetic_order": "none"}, "notes_on_the_results": {"notes": ["The remaining notes are on the crystal's structure and ground state.", "The crystal's relaxation began in space group P1 with 7 atoms in the primitive cell, and ended within 0.03 Å of the higher symmetry of space group Cm.", "Another structure of this formula, one from Alexandria in space group Immm, lies 16 meV per atom below the crystal."]}, "run_times": {"this_property": ["Our DFT code, r²SCAN single point with Bader charges (7 atoms, 864 k-points): 19 s on 16 vCPUs (Intel Xeon)."]}}